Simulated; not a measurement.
{"formula": "RhSi", "space_group": "P2_1/c", "property": "the formation energy and the cohesive energy", "method": {"name": "the RPA on formation and cohesion, starting from the crystal as relaxed in r²SCAN", "program": "VASP 6.6.1", "as_run": ["VASP calculated the energy by the RPA, with exact exchange, on r²SCAN's orbitals, for the structure that r²SCAN relaxed, and moved no atom."], "by_quantity": ["formation energy, cohesive energy: RPA"], "in_general": "Exact exchange plus correlation in the random-phase approximation (RPA), on r²SCAN's orbitals, for the relaxed crystal, its elements and most free atoms, without vibrations. It takes metals and magnets. In our tests it missed 41 measured formation enthalpies by 0.05 eV per atom on average, and r²SCAN by 0.07. Twelve light insulators' cohesive energies were 0.1 to 0.4 eV per atom below the measurements in Goldzak et al. (2022). VASP gives the exchange and correlation energies. In a second check, our DFT code repeats them for the crystal and most elements, but no free atom. Our own scripts combine and extrapolate runs with several cutoffs, k-meshes, boxes and frozen cores.", "caveats": ["The error is judged from the changes with the k-mesh and from tests against a second program. The cohesive energy's error also has an allowance for the free atoms, which is largest, and partly a guess, for an open d shell. Both errors leave out the RPA's own error.", "The RPA's orbitals, r²SCAN's and not PBEsol's, were chosen here partly because they matched measured energies and volumes slightly better, in tests that may have included this crystal."]}, "notes": ["VASP calculated the energy by the RPA, with exact exchange, on r²SCAN's orbitals, for the structure that r²SCAN relaxed, and moved no atom.", "The exact exchange has a correction for the frozen outer core of Si, from separate runs with and without those shells in the valence.", "The error is judged from the changes with the k-mesh and from tests against a second program. The cohesive energy's error also has an allowance for the free atoms, which is largest, and partly a guess, for an open d shell. Both errors leave out the RPA's own error. Between two forms of one formula the elements cancel, which usually leaves an error of 0.01 to 0.025 eV per atom. The calculations went as far as 48 k-points for RhSi, with reduced cutoffs on the finest mesh."], "values": {"formation_energy_by_the_RPA_in_eV_per_atom": -0.75, "cohesive_energy_by_the_RPA_in_eV_per_atom": 5.81}, "structure": {"cell": {"a": 4.563, "b": 4.567, "c": 5.584, "beta": 114.92}, "sites": [["Rh", "4e", 0.2, 0.1432, 0.3802], ["Si", "4e", 0.2851, 0.646, 0.5555]], "relaxed_in": "r²SCAN", "starting_structure": "a measured one from the Crystallography Open Database"}, "notes_on_the_results": {"notes": ["Formation energy by the RPA: −0.75 ± 0.03 eV per atom, from fcc Rh (space group Fm-3m) and Si (space group Fd-3m), whose energies were found beforehand. Solid Rh and Si are as r²SCAN+rVV10 relaxed them.", "r²SCAN itself gives a formation energy of −0.822 eV per atom.", "Cohesive energy by the RPA: 5.81 ± 0.14 eV per atom, from free atoms, without zero-point motion. For comparison, it gives 5.7 ± 0.3 for fcc Rh and 4.46 for Si, in eV per atom.", "r²SCAN itself gives a cohesive energy of 5.88 eV per atom. On the same structure as the RPA, exact exchange alone gives 1.6 eV per atom."], "on_the_method": {"uncertainty_of_the_calculation": {"formation energy": "0.03 eV per atom", "cohesive energy": "0.14 eV per atom"}}}, "run_times": {"this_calculation": ["Choice of k-meshes: 2 s on 4 vCPUs (AMD EPYC).", "VASP, r²SCAN ground state (8 atoms, 3,888 k-points): 33 min on 16 vCPUs (AMD EPYC).", "VASP, RPA@r²SCAN total energy with its ground state (8 atoms, 2×2×2 k-mesh, 460 eV cutoff, all bands, 307 eV response cutoff): 19 min on 32 vCPUs (Intel Xeon).", "VASP, EXX@r²SCAN energy with its ground state, 2 runs (8 atoms, 18 k-points): 76 to 77 s each on 16 vCPUs (AMD EPYC).", "VASP, RPA@r²SCAN total energy at reduced cutoffs with its ground state (8 atoms, 2×2×2 k-mesh, 380 eV cutoff, bands to 220 eV, 150 eV response cutoff): 3.6 min on 16 vCPUs (AMD EPYC).", "VASP, RPA@r²SCAN total energy at reduced cutoffs with its ground state, 2 runs (8 atoms, 380 eV cutoff, bands to 220 eV, 150 eV response cutoff): 5.5 min (24 k-points) and 27 min (48 k-points) on 32 vCPUs (AMD EPYC).", "Together these used 38 vCPU-hours."]}}